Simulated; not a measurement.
{"formula": "Ba3InS4Cl", "space_group": "I4/mcm", "property": "relaxed structure and ground state", "method": {"name": "MS2", "program": "VASP 6.6.1", "in_general": "The crystal is relaxed with density functional theory in VASP, a plane-wave PAW code, using MS2, a meta-GGA functional, with spin. DFT starts from a learned potential's guess (PET-MAD or PET-OMat) where that lies near the starting structure, and from the starting structure too where the guess goes far. A few collinear magnetic orders are tried wherever a moment survives, and the relaxation keeps the starting symmetry unless such an order lowers it. All this is at 0 K, for perfectly ordered crystals, without zero-point energy, spin–orbit coupling, a Hubbard U or long-range dispersion forces. VASP gives the energies, forces and stresses, and our own optimiser moves the atoms and the cell, with the stress corrected for the finite cutoff. In our tests, runs on one structure settled in states up to 0.17 eV per atom apart, and volumes were up to 8% too small."}, "structure": {"cell": {"a": 8.376, "c": 14.451}, "sites": [["Ba", "4a", 0, 0, 0.25], ["Ba", "8h", 0.1539, 0.6539, 0], ["In", "4b", 0, 0.5, 0.25], ["S", "16l", 0.1587, 0.6587, 0.3579], ["Cl", "4c", 0, 0, 0]], "relaxed_in": "MS2", "starting_structure": "a measured one from the Crystallography Open Database", "before_relaxation": {"space_group": "I4/mcm", "cell": {"a": 8.361, "c": 14.381}, "sites": [["Ba", "4a", 0, 0, 0.25], ["Ba", "8h", 0.1543, 0.6543, 0], ["In", "4b", 0, 0.5, 0.25], ["S", "16l", 0.1579, 0.6579, 0.3578], ["Cl", "4c", 0, 0, 0]]}}, "values": {"volume_Å3_per_atom": 28.16, "density_g_per_cm3": 4.52, "formation_energy_eV_per_atom": -1.959, "band_gap_eV": 3.21, "least_direct_gap_eV": 3.31, "magnetic_order": "none"}, "measured": ["Measured at an unlisted temperature: a = 8.361 Å and c = 14.381 Å (Pan et al., Journal of Solid State Chemistry, 2014; COD 1562238). The relaxed volume is 0.8% larger. In the measured cell, the relaxed fractional coordinates put every atom within 0.01 Å of its measured place."], "notes_on_the_results": {"notes": ["Relaxed Ba₃InS₄Cl: space group I4/mcm, 18 atoms in the primitive cell, 28.16 Å³ per atom, 4.52 g/cm³", "Neighbours: Ba1 has 8 S at 3.52 Å and 2 Cl at 3.61 Å. Ba2 has 6 S (2 at 3.02 and 4 at 3.33 Å) and 2 Cl at 3.17 Å. In has 4 S at 2.44 Å [InS₄ tetrahedron, angles 101 to 114°]. S has 1 In at 2.44 Å and 5 Ba (1 at 3.02, 2 at 3.33 and 2 at 3.52 Å). Cl has 6 Ba (4 at 3.17 and 2 at 3.61 Å). The shortest Ba–Ba distance is 3.65 Å.", "Formation energy: −1.959 eV per atom, from bcc Ba (space group Im-3m), tetragonal In (space group I4/mmm), orthorhombic S₈ (space group Fddd) and Cl₂ molecules.", "Magnetism: no moments survive from a start with parallel spins.", "Band gap (MS2): 3.21 eV, indirect, from Γ to the zone-boundary point k = (0, 0, 1). The least direct gap is 3.31 eV, at the zone-boundary point k = (0, 0, 1). Here k is in the reciprocal axes of the conventional cell."]}, "run_times": {"this_calculation": ["VASP, MS2 single point, 2 runs (18 atoms): 5.3 min (36 k-points) and 7.0 min (16 k-points, spin-polarised, light settings) on 4 vCPUs.", "The learned potential PET-OMat, finite-difference Hessian to precondition DFT's relaxation (18 atoms): 15 s on 4 vCPUs (AMD EPYC).", "VASP, MS2 relaxation (18 atoms, 16 k-points, 3 steps): 5.4 min on 16 vCPUs (AMD EPYC).", "VASP, MS2 single point with band energies (18 atoms, 16 k-points, bands at 61 k-points): 11 min on 16 vCPUs (AMD EPYC).", "Together these used 5.1 vCPU-hours."]}}